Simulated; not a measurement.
{"formula": "SnS", "space_group": "Cmcm", "property": "surface energy and band edges", "of": {"face": "(0 0 1)", "termination": "half a plane of SnS, with SnS at 2.83 Å beneath it as cut"}, "method": {"name": "r²SCAN+rVV10 on a slab, with HSE06 for the band edges that are marked so", "program": "dft", "known_error": "In our tests on ten faces, ionisation energies were on average 0.4 eV off in HSE06 and 0.8 in r²SCAN, and up to 1.1 and 1.7 too low (MgO), and seven faces' affinities 0.3 and 0.4 eV off on average, and up to 0.9 and 1.2; the surface energy is untested."}, "notes": ["Layers, chains or molecules can stay where the learned potential left them, with forces under the limit, so the outer atoms' moves are unsure.", "The cut leaves half of one plane on each side, and a face that ends in a whole plane can have very different values.", "The cut breaks 9.4 Sn–S (2.88 Å) bonds per nm², for the two new faces together.", "The slab is bare and stoichiometric. A learned potential (PET-OMat) chose its cut and starting positions, from which r²SCAN+rVV10 relaxed it, with its middle held. A reconstruction may have been missed.", "The values leave out spin–orbit coupling."], "caution": "The crystal's structure or ground state is in some doubt; see the notes after the results.", "values": {"surface_energy_J_per_m2": 0.28, "ionisation_energy_eV": 5.23, "electron_affinity_eV": 4.38, "ionisation_energy_hse06_eV": 5.41, "electron_affinity_hse06_eV": 4.11, "gap_at_face_eV": 0.85, "tensile_surface_stress_averaged_over_directions_N_per_m": 0.1, "outer_atoms_move_out_from_slab_middle_A": {"S": 0.03, "Sn": -0.27}}, "measured": ["Measured on SnS (Pnma): electron affinity 3.65 eV (single crystal, 300 K, XPS and IPES).", "Measured on SnS (Pnma): ionisation energy 4.71 eV (single crystal, 300 K, XPS)."], "structure": {"cell": {"a": 3.718, "b": 11.409, "c": 5.657}, "sites": [["Sn", "4c", 0, 0.1469, 0.25], ["S", "4c", 0, 0.8034, 0.25]], "relaxed_in": "r²SCAN+rVV10", "starting_structure": "a calculated one from the Materials Project", "slab": {"atoms": 32, "thickness_A": 22.6, "surface_cell": {"a": 3.72, "b": 11.41, "gamma": 90.0}}}, "ground_state": {"method": "r²SCAN+rVV10", "program": "dft", "energy_above_hull_meV_per_atom": 112, "magnetic_order": "none"}, "notes_on_the_results": {"notes": ["Another cut of this face gives 0.26 J/m².", "The remaining notes are on the crystal's structure and ground state.", "The crystal lies 112 meV per atom above another structure of this formula, a measured one (COD 8104281) in space group Pnma.", "At its size, the gap in r²SCAN+rVV10 is typically 20 to 40% too narrow, by our tests, and can be under half the real one."]}, "run_times": {"this_property": ["The learned potential PET-OMat, first guess at the structure, which DFT may not use (4 atoms): 12 s on 4 vCPUs (AMD EPYC).", "The learned potential PET-OMat, screening and relaxations of candidate slabs, 3 runs (at most 128 atoms): from 22 s (1 face) to 1.7 min (13 faces) on 16 vCPUs, summing to 2.5 min.", "r²SCAN+rVV10 relaxation in a fixed cell, 10 runs (cell with vacuum): from 6 s (16 atoms, 24 k-points, 2 steps) to 61 s (32 atoms, 12 k-points, 11 steps) on 16 vCPUs, summing to 5.0 min.", "r²SCAN+rVV10 single point, 11 runs: from 8 s (4 atoms, 240 k-points) to 45 s (24 atoms, 10 k-points, cell with vacuum) on 4 vCPUs (Intel Xeon), summing to 3.3 min.", "r²SCAN+rVV10 single point, 8 runs (cell with vacuum): from 7 s (12 atoms, 64 k-points) to 52 s (32 atoms, 24 k-points) on 16 vCPUs (Intel Xeon), summing to 3.1 min.", "r²SCAN+rVV10 single point with band energies, 5 runs (cell with vacuum): from 18 s (16 atoms, 40 k-points, bands at 33 k-points) to 69 s (24 atoms, 32 k-points, bands at 32 k-points) on 16 vCPUs (Intel Xeon), summing to 3.4 min.", "r²SCAN+rVV10 single point with band energies (4 atoms, 144 k-points, bands at 1 k-point): 5 s on 4 vCPUs (Intel Xeon).", "HSE06 single point with band energies (4 atoms, 144 k-points, bands at 3 k-points): 12 s on 16 vCPUs (Intel Xeon).", "HSE06 single point, 5 runs (cell with vacuum): from 19 s (12 atoms, 15 k-points) to 1.7 min (24 atoms, 10 k-points) on 16 vCPUs (Intel Xeon), summing to 3.7 min.", "Together these used 5.0 vCPU-hours.", "These runs were for 5 cuts of its faces together."]}}